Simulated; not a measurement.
{"formula": "BaPt2", "space_group": "Fd-3m", "property": "vacancy", "of": {"defect": "Ba vacancy", "charge": 0}, "method": {"name": "r²SCAN supercell, relaxed in a fixed cell", "program": "dft", "known_error": "In 25 pure metals the vacancy's energy was 0.3 eV from the measured one on average and up to 1.1 eV off; no alloy or metallic compound was checked, and of magnetic compounds only two oxides, whose O vacancies were 0.3 and 0.9 eV too high."}, "notes": ["It is in a supercell of 48 atoms that repeats every 11.3 Å.", "In the compound the chemical potential of Ba is at most its element's, and wherever it is lower, the vacancy costs less by as much.", "The values leave out spin–orbit coupling."], "caution": "Some of these results are doubtful; see the notes after them.", "values": {"formation_energy_with_its_atom_put_in_its_element_eV": 1.81, "the_same_with_no_atom_moved_eV": 2.59, "element_as": "bcc Ba (space group Im-3m)", "change_of_net_moment_muB": 0.0}, "structure": {"origin_choice": 2, "cell": {"a": 7.99}, "sites": [["Ba", "8a", 0.125, 0.125, 0.125], ["Pt", "16d", 0.5, 0.5, 0.5]], "relaxed_in": "r²SCAN", "starting_structure": "a calculated one from the Materials Project"}, "ground_state": {"method": "r²SCAN", "program": "dft", "energy_above_hull_meV_per_atom": 0, "magnetic_order": "none"}, "notes_on_the_results": {"notes": ["The energy with no atom moved is rough, since it adds the gain by relaxing as found on the relaxation's coarser k-points.", "Relaxing moves the nearest atoms: 12 Pt by 0.04 Å outwards; 4 Ba by 0.37 Å inwards.", "The final run's finer k-points lowered the vacancy's energy by 0.21 eV, which is included. A learned potential (PET-OMat) gave DFT its first guess, and found no other low minimum by pushing the atoms around this vacancy. From the undistorted crystal, DFT reached the same energy."]}, "run_times": {"this_property": ["The learned potential PET-OMat, relaxations of a supercell with a vacancy (47 atoms, 1 defect position): 33 s on 16 vCPUs (AMD EPYC).", "r²SCAN relaxation in a fixed cell, 3 runs (16 k-points): from 14 s (48 atoms, 3 steps) to 17 s (47 atoms, 5 steps) on 16 vCPUs (AMD EPYC), summing to 48 s.", "r²SCAN single point, 5 runs (47 atoms): from 18 s (16 k-points, spin-polarised) to 40 s (5×5×5 k-mesh) on 16 vCPUs (AMD EPYC), summing to 2.0 min.", "r²SCAN single point, 3 runs: from 5 s (6 atoms, 128 k-points) to 30 s (47 atoms, 16 k-points) on 4 vCPUs (AMD EPYC), summing to 43 s.", "Together these used 56 vCPU-minutes.", "Its runs, timed or not, include those on the perfect crystal, but not any shared ones behind its element's energy."]}}